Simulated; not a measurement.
{"material": "amorphous Al₄₁Si₃₂Ba₂₇ oxynitride with 19% N", "family": "silicate glasses and oxynitrides", "design": {"base": "Al", "second": "Ba", "second_percent": 27, "third": "Si", "third_percent": 32, "fourth": null, "fourth_percent": 0, "nitrogen": 19}, "nominal_atomic_percent": {"Al": 17.14, "Ba": 11.28, "N": 11.06, "O": 47.15, "Si": 13.37}, "method": "The learned potential PET-MAD-S 1.6 cooled 6 melts of about 99 atoms (starting temperature 4000 to 4300 K) at 88 to 95 K/ps, with its pressure corrected to DFT's, to 45% of their starting temperature, and then to 300 K in a few ps. r²SCAN+rVV10 then relaxed each glass's atoms and volume at 0 K. Springs kept the hot anions from pairing. So fast a quench leaves more disorder than a real glass has, and the composition may really crystallise or unmix. VASP then calculated the cells in r²SCAN+rVV10 at one k-point, without spin. A learned potential proposes how the ions follow a strain or a field, and directions in which it slides are pinned. That can leave one cell's modulus a fifth too high. The moduli are Voigt's averages, an upper bound. Neighbours are counted within 1.32 times the cation's usual distance to its three nearest anions, and their means are over the cations. The mean bond length averages each kind of bond's median. The formation energy is from the elements' crystals and molecules, with no correction. The electrons' responses are plain r²SCAN's. The spectrum is of independent electrons on a finer mesh, with the empty bands raised by HSE06's shift. Tauc's line is fitted where α is 30,000 to 200,000 per cm, and no gap is given where it ends well below the cells' lowest transitions. The index is at 633 nm, from ε∞ in a finite field, with that spectrum's dispersion.", "check_against_measurements": {"summary": "Against measurements on dense films and bulk glasses of oxides and oxynitrides, this method's mean error, and its root-mean-square error in a change, were: density 1% low and 5% (45 cases); Young's modulus 18% low and 21% (29 cases); index 1% high and 3% (34 cases); dielectric constant κ 3% low and 37% (76 cases); Tauc gap 13% low and 23% (31 cases, and 1 with no value). Over amorphous materials of all sorts, they were 1% high and 2% for 50 bond lengths, and 1% high and 13% for 53 coordination numbers. No formation energy or thermal conductivity was compared.", "properties": {"density": {"bar": "met", "least_change_taken_as_resolved": "12%"}, "Young's modulus": {"bar": "missed, with an error in a change of 21% (23% among films), against a bar of 11% and 64% for predicting no change", "least_change_taken_as_resolved": "26%"}, "refractive index": {"bar": "missed, with an error in a change of 4.1% among films, against a bar of 3.5% and 19% for predicting no change", "least_change_taken_as_resolved": "7%"}, "dielectric constant κ": {"bar": "missed, with an error in a change of 37% (45% among films), against a bar of 15% and 90% for predicting no change", "least_change_taken_as_resolved": "57%"}, "Tauc gap": {"bar": "missed, with an error in a change of 23%, against a bar of 9% and 39% for predicting no change", "least_change_taken_as_resolved": "26%"}, "mean bond length": {"bar": "missed, with an error in a change of 2.7% among films, against a bar of 2% and 22% for predicting no change", "least_change_taken_as_resolved": "4%"}, "mean coordination number": {"bar": "missed, with an error in a change of 13% (15% among films), against a bar of 10% and 69% for predicting no change", "least_change_taken_as_resolved": "17%"}}}, "density_g_per_cm3": {"mean": 3.727, "standard_error": 0.045, "cells": 6}, "youngs_modulus_gpa": {"mean": 83.6, "standard_error": 2.984, "cells": 6}, "refractive_index": {"mean": 1.728, "standard_error": 0.012, "cells": 4}, "static_dielectric_constant": {"mean": 10.064, "standard_error": 0.438, "cells": 4}, "tauc_gap_ev": {"mean": 4.702, "standard_error": 0.122, "cells": 4}, "mean_coordination": {"mean": 4.964, "standard_error": 0.07, "cells": 6}, "mean_bond_length_angstrom": {"mean": 2.182, "standard_error": 0.016, "cells": 6}, "formation_energy_ev_per_atom": {"mean": -2.81, "standard_error": 0.007, "cells": 6}, "neighbours": {"Al": {"N": {"number": 1.02, "median_distance_angstrom": 1.858}, "O": {"number": 3.069, "median_distance_angstrom": 1.777}}, "Ba": {"N": {"number": 1.194, "median_distance_angstrom": 2.944}, "O": {"number": 6.269, "median_distance_angstrom": 2.82}}, "N": {"Al": {"number": 1.576, "median_distance_angstrom": 1.858}, "Ba": {"number": 1.212, "median_distance_angstrom": 2.944}, "Si": {"number": 1.242, "median_distance_angstrom": 1.699}}, "O": {"Al": {"number": 1.114, "median_distance_angstrom": 1.777}, "Ba": {"number": 1.495, "median_distance_angstrom": 2.82}, "Si": {"number": 0.843, "median_distance_angstrom": 1.641}}, "Si": {"N": {"number": 1.025, "median_distance_angstrom": 1.699}, "O": {"number": 2.962, "median_distance_angstrom": 1.641}}}, "spectrum": {"note": "Near and below the gap it includes the defect states that so fast a quench leaves.", "photon_energy_ev": [3.7, 4.2, 4.7, 5.2, 5.7, 6.2, 6.7, 7.2, 7.7], "epsilon_2": [0.003, 0.025, 0.042, 0.153, 0.283, 0.484, 0.782, 1.174, 1.588]}, "notes_on_the_results": {"remarks": ["HSE06's highest filled and lowest empty levels at Γ, which may be a defect's, lie 4.26, 3.74, 4.01, 3.63 eV apart in the cells. It puts the six levels on each side of the gap 0.93 eV further apart, on average, than r²SCAN does.", "Tauc's line is fitted to the cells' mean r²SCAN spectrum of independent electrons, raised by that much, where α is 30,000 to 200,000 cm⁻¹. α first reaches 10,000 cm⁻¹ at 4.95 eV and 100,000 cm⁻¹ at 6.40 eV.", "The cells' own indices are 1.732, 1.699, 1.757, 1.726, and those cells' mean density is 3.724 g/cm³."]}, "run_times": ["melt and quench on the learned potential PET-MAD-S 1.6 (with VASP's single points, to correct its pressure), 6 runs (98 to 101 atoms): 6,300 to 8,444 s each on 4 vCPUs (AMD EPYC).", "r²SCAN+rVV10 relaxation in VASP, 6 runs (98 to 101 atoms): 284 to 721 s each on 16 vCPUs (AMD EPYC).", "r²SCAN response to a field in VASP, 4 runs (98 to 101 atoms): 790 to 1,845 s each on 16 vCPUs (AMD EPYC, Intel Xeon).", "r²SCAN+rVV10 force constants in VASP, 4 runs (98 to 101 atoms): 388 to 738 s each on 16 vCPUs (AMD EPYC, Intel Xeon).", "r²SCAN+rVV10 elastic constants in VASP, 6 runs (98 to 101 atoms): 591 to 1,040 s each on 16 vCPUs (AMD EPYC).", "HSE06 levels in VASP, 4 runs (98 to 101 atoms): 102 to 231 s each on 16 vCPUs (AMD EPYC, Intel Xeon).", "r²SCAN optical spectrum in VASP, 4 runs (98 to 101 atoms): 421 to 1,088 s each on 16 vCPUs (AMD EPYC, Intel Xeon)."]}